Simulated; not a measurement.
{"formula": "TiRuIrIn", "space_group": "F-43m", "property": "Mössbauer parameters", "of": {"nucleus": "99Ru"}, "method": {"name": "r²SCAN", "program": "dft", "known_error": "In our tests its isomer shifts missed 11 measured ones by 0.06 mm/s on average, of a range of 1.9."}, "notes": ["The parameters are for atoms at rest. Velocities are for the γ ray of 89.4 keV.", "The isomer shift is against Ru metal, from the density at the nucleus by a straight line that is fitted to the measured shifts of 11 sites. Four of those are complex ions, which we calculated in salts of our own choice.", "The values leave out spin–orbit coupling."], "caution": "The crystal's structure or ground state is in some doubt; see the notes after the results.", "values": {"sites": {"Ru": {"isomer_shift_mm_per_s": -0.52, "quadrupole_coupling_mm_per_s": 0}}}, "structure": {"cell": {"a": 6.279}, "sites": [["Ti", "4a", 0, 0, 0], ["Ru", "4c", 0.25, 0.25, 0.25], ["Ir", "4d", 0.75, 0.75, 0.75], ["In", "4b", 0.5, 0.5, 0.5]], "relaxed_in": "r²SCAN", "starting_structure": "a calculated one from the Alexandria database"}, "ground_state": {"method": "r²SCAN", "program": "dft", "energy_above_hull_meV_per_atom": 0, "magnetic_order": "none"}, "notes_on_the_results": {"notes": ["By Löwdin's projections, Ru's d orbitals hold 7.54 electrons. These counts move charge from anions to cations, so they compare only between sites with like neighbours, and to about 0.03 electron.", "The remaining notes are on the crystal's structure and ground state.", "The ground state's bands, in r²SCAN, touch or overlap only slightly, and that functional can close a real gap."]}, "run_times": {"this_property": ["r²SCAN single point with electric field gradients, 2 runs (4 atoms): 17 s (19×19×19 k-mesh) and 35 s (25×25×25 k-mesh) on 4 vCPUs (AMD EPYC).", "r²SCAN single point (4 atoms, 15×15×15 k-mesh): 13 s on 4 vCPUs (AMD EPYC).", "Together these used 4.3 vCPU-minutes."]}}